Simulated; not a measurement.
{"formula": "YAgSb2", "space_group": "P4/nmm", "property": "surface energy and work function", "of": {"face": "(1 0 2)", "termination": "AgSb, with Y at 0.12 Å beneath it as cut"}, "method": {"name": "r²SCAN on a slab", "program": "dft", "known_error": "In our r²SCAN tests, work functions were 0.2 eV too low on average and up to 0.7 (37 faces of 16 crystals), and five elements' mean surface energies within 21% of measurement; compounds' are untested."}, "notes": ["The surface stress is rough: in our test on one face of a metal, it went from 0.8 to 1.9 N/m with the mesh and the thickness.", "The slab is bare and stoichiometric. A learned potential (PET-OMat) chose its cut and starting positions, from which r²SCAN relaxed it. A reconstruction may have been missed, and no other thickness was tried.", "The values leave out spin–orbit coupling."], "structure": {"origin_choice": 2, "cell": {"a": 4.289, "c": 10.705}, "sites": [["Y", "2c", 0.25, 0.25, 0.2675], ["Ag", "2a", 0.75, 0.25, 0], ["Sb", "2b", 0.75, 0.25, 0.5], ["Sb", "2c", 0.25, 0.25, 0.8197]], "relaxed_in": "r²SCAN", "starting_structure": "a calculated one from the Materials Project", "slab": {"atoms": 32, "thickness_A": 13.4, "surface_cell": {"a": 4.29, "b": 13.72, "gamma": 90.0}}}, "values": {"surface_energy_J_per_m2": 0.7, "work_function_eV": 4.16, "tensile_surface_stress_averaged_over_directions_N_per_m": 0.3, "outer_atoms_move_out_from_slab_middle_A": {"Ag": -0.34, "Sb": 0.14}}, "ground_state": {"method": "r²SCAN", "program": "dft", "energy_above_hull_meV_per_atom": 0, "magnetic_order": "none"}, "notes_on_the_results": {"notes": ["The cut breaks 10.2 Y–Ag (3.58 Å), 10.2 Y–Sb (3.17 to 3.28 Å), 3.4 Ag–Ag (3.03 Å), 3.4 Ag–Sb (2.89 Å) and 3.4 Sb–Sb (3.03 Å) bonds per nm², for the two new faces together."]}, "run_times": {"this_property": ["The learned potential PET-OMat, first guess at the structure, which DFT may not use (8 atoms): 14 s on 4 vCPUs (AMD EPYC).", "The learned potential PET-OMat, screening and relaxations of candidate slabs, 4 runs (at most 112 atoms): from 22 s (1 face) to 3.4 min (12 faces) on 16 vCPUs, summing to 4.9 min.", "r²SCAN relaxation in a fixed cell, 4 runs (cell with vacuum): from 19 s (16 atoms, 81 k-points, 5 steps) to 53 s (32 atoms, 27 k-points, 6 steps) on 16 vCPUs (AMD EPYC), summing to 2.5 min.", "r²SCAN single point, 6 runs: from 14 s (16 atoms, 169 k-points, cell with vacuum) to 43 s (32 atoms, 91 k-points, cell with vacuum) on 16 vCPUs (AMD EPYC), summing to 2.9 min.", "r²SCAN single point, 2 runs (8 atoms): 27 s (1,183 k-points) and 58 s (1,040 k-points) on 4 vCPUs (AMD EPYC).", "Together these used 2.9 vCPU-hours.", "These runs were for 4 cuts of its faces together."]}}